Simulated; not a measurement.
{"formula": "WS2", "space_group": "P6_3/mmc", "property": "a dopant's or impurity's charge states, levels and formation energy", "of": {"defect": "Au on W's site"}, "series": ["Guests on W's site in WS2 (P6_3/mmc)", "Au on W's site in different crystals"], "results": {"r²SCAN+rVV10": {"method": {"name": "r²SCAN+rVV10 supercell at one k-point, searched from several starting structures in PBEsol, corrected for its size, and set against HSE06's band edges, with the energies of the states that are stable or nearly so from a larger supercell of 114 atoms at four k-points", "program": "VASP 6.6.1 for the supercells and the alignment of the band edges, and our DFT code for the host's permittivities, gap in HSE06 and competing phases, with our own scripts for the search, the relaxations and the size correction", "known_error": "As it's run here, against 33 measured levels of 4d and 5d metals on a site (21 in Si or Ge), this method was 0.18 eV off on average, or 14% of the gap (35% at worst), and mostly too high, where guessing mid-gap is 26% off. Any that it didn't find in the gap (5) count as at its edge. That passed our mark. The tests of the method as it's run here weren't blind: the calculation, and our rules for which values count, were refined after results on those cases had been seen, though nothing was fitted to them. Formation energies were checked only for 8 interstitial 3d metals in Si, and were 0.43 eV (16%) from measured ones on average, and mostly too low.", "formation_energies": "They are VASP's, all shifted by under 0.01 eV, which is our DFT code's difference from it on single points at a charge of −1, each with its own elements. That is because VASP's PAW files here are lighter."}, "values": {"host_band_gap_in_HSE06_eV": 1.58, "stable_charges": [1, 0, -1, -2], "transition_levels": [{"charges": "+1/0", "above_valence_band_eV": 0.32, "below_conduction_band_eV": 1.26}, {"charges": "0/-1", "above_valence_band_eV": 0.59, "below_conduction_band_eV": 0.99}, {"charges": "-1/-2", "above_valence_band_eV": 1.29, "below_conduction_band_eV": 0.29}], "formation_energy_with_fermi_level_at_valence_band_top_eV": {"+1": 4.14, "0": 4.46, "-1": 5.05, "-2": 6.34, "-3": 8.11}, "formation_energy_with_fermi_level_in_mid_gap_eV": 4.26, "growth_for_these_energies": {"favours_the_defect": "most", "chemical_potentials_from_elements_at_0_K_eV": {"Au": -0.18, "W": -2.74}, "in_equilibrium_with": ["elemental S", "solid AuS from our own calculations"]}, "unpaired_electrons": {"+1": 0, "0": 1, "-1": 0, "-2": null}, "capture_of_a_carrier": {"check_of_the_relaxation_energy": {"method": "r²SCAN+rVV10 in VASP, on its own structures, corrected for each cell's size", "in_the_first_supercell_at_one_k_point_eV": 0.01, "in_114_atoms_with_four_k_points_eV": 0.18}, "doubt": "In r²SCAN+rVV10 a larger supercell with four k-points makes the relaxation energy 1700% higher. Neither cell's value is known to be right. This capture's own is the first cell's, so it and the distance, Huang–Rhys factor, barrier and emission that go with it can't be trusted. The zero-phonon line doesn't depend on it.", "charge_before": 0, "captures": "electron", "zero_phonon_line_eV": 0.99, "relaxation_energy_eV": 0.01, "mean_phonon_energy_meV": null, "huang_rhys_factor": null, "classical_barrier_to_nonradiative_capture_eV": null, "emission_peak_if_radiative_eV": null, "emission_width_at_300_K_eV": null}}, "bader_charges": {"method": "Bader's partition of r²SCAN+rVV10's density in our DFT code, on VASP's structures and spins, in units of e. They are usually much smaller than formal charges.", "by_the_cell's_charge": {"+1": {"guest": 0.22, "atom_that_it_replaces": 1.46, "nearest_neighbours": [{"element": "S", "count": 3, "mean_charge": -0.51, "in_the_perfect_crystal": -0.73}]}, "0": {"guest": 0.3, "atom_that_it_replaces": 1.46, "nearest_neighbours": [{"element": "W", "count": 2, "mean_charge": 1.52, "in_the_perfect_crystal": 1.46}, {"element": "S", "count": 4, "mean_charge": -0.52, "in_the_perfect_crystal": -0.73}]}, "−1": {"guest": 0.15, "atom_that_it_replaces": 1.46, "nearest_neighbours": [{"element": "W", "count": 1, "mean_charge": 1.5, "in_the_perfect_crystal": 1.46}, {"element": "S", "count": 4, "mean_charge": -0.61, "in_the_perfect_crystal": -0.73}]}, "−2": {"guest": 0.25, "atom_that_it_replaces": 1.46, "nearest_neighbours": [{"element": "W", "count": 2, "mean_charge": 1.49, "in_the_perfect_crystal": 1.46}, {"element": "S", "count": 5, "mean_charge": -0.65, "in_the_perfect_crystal": -0.73}]}}}, "second_code": {"method": "Our DFT code repeated the stable states in r²SCAN+rVV10 as single points on VASP's structures and spins, with its own PAW files and its own energies of the elements. It then searched each for a lower electronic state, with the spin free and the atoms held. The structures, the band edges, any change in a larger supercell and any hydrogen-like estimate are taken from the first calculation, so those aren't checked.", "levels_above_valence_band": {"(+1/0)": {"VASP_eV": 0.32, "dft_eV": 0.33, "difference_as_percent_of_the_gap": 0.3}, "(0/−1)": {"VASP_eV": 0.59, "dft_eV": 0.56, "difference_as_percent_of_the_gap": -1.6}, "(−1/−2)": {"VASP_eV": 1.29, "dft_eV": 1.29, "difference_as_percent_of_the_gap": -0.2}}, "formation_energy_from_the_elements_in_mid_gap": {"VASP_eV": 6.82, "dft_eV": 6.82, "difference_as_percent": 0.0}, "search_by_charge": {"+1": "It found no state more than 0.05 eV lower.", "0": "It found no state more than 0.05 eV lower.", "−1": "It found no state more than 0.05 eV lower.", "−2": "It found no state more than 0.05 eV lower."}}, "g0w0": {"method": "Our DFT code ran G₀W₀ from r²SCAN, without spin–orbit coupling, on the host's own cell, with a k-mesh of 5×5×2, and on the defect's closed shells, with the supercell's 54 sites and one k-point. A closed shell's quasiparticle gives the level with the atoms held, and our own code corrects that for the cell's size, taking its charge as a point. It also adds the change that treating the layers as dielectric slabs makes to r²SCAN+rVV10's level in that cell. VASP's energy of the relaxation that follows is added where an electron leaves, and subtracted where one arrives. A level that takes several electrons at once is the mean of its steps. These levels weren't converged in the cell's size or checked against measurements, and a d or f level can depend strongly on the functional from which G₀W₀ starts.", "host's_gap_eV": 1.58, "levels": {"(+1/0)": {"r²SCAN+rVV10's_level_as_percent_of_HSE06's_gap": 20, "G₀W₀'s_level_above_its_valence_band_eV": 0.2, "as_percent_of_its_gap": 12, "steps": [{"from_charge": 1, "to_charge": 0, "G₀W₀'s_level_with_the_atoms_held_eV": 0.23, "r²SCAN+rVV10's_relaxation_energy_eV": 0.38, "change_in_a_larger_supercell_eV": 0.34}]}, "(0/−1)": {"r²SCAN+rVV10's_level_as_percent_of_HSE06's_gap": 37, "G₀W₀'s_level_above_its_valence_band_eV": 0.6, "as_percent_of_its_gap": 38, "steps": [{"from_charge": -1, "to_charge": 0, "G₀W₀'s_level_with_the_atoms_held_eV": 0.55, "r²SCAN+rVV10's_relaxation_energy_eV": 0.14, "further_fall_to_the_orientation_as_found_eV": 0.18, "note": "That relaxation is to the final state as relaxed again from its copy nearest the initial structure. The further fall is probably an artefact of this supercell and its k-point. It enters the level as a relaxation does, since the larger supercell's change counts from the orientation as found.", "change_in_a_larger_supercell_eV": -0.27}]}, "(−1/−2)": {"r²SCAN+rVV10's_level_as_percent_of_HSE06's_gap": 82, "G₀W₀'s_level_above_its_valence_band_eV": 1.3, "as_percent_of_its_gap": 82, "steps": [{"from_charge": -1, "to_charge": -2, "G₀W₀'s_level_with_the_atoms_held_eV": 1.43, "r²SCAN+rVV10's_relaxation_energy_eV": 0.1, "doubt": "Relaxed from its copy nearest the initial structure, the final state lies 0.08 eV higher in this supercell, so the relaxation energy is unsure by at least that difference.", "change_in_a_larger_supercell_eV": -0.03}]}}}}, "HSE06": {"method": {"name": "HSE06 supercell at one k-point, with the atoms relaxed from where r²SCAN+rVV10 left them after a search in PBEsol, and corrected for its size, with r²SCAN+rVV10's changes of energy in a larger supercell of 114 atoms at four k-points", "program": "Our DFT code, after the semilocal runs in VASP 6.6.1, with our own scripts for the search, the relaxations and the size correction", "known_error": "As it's run here, against 33 measured levels of 4d and 5d metals on a site (21 in Si or Ge), this method was 0.12 eV off on average, or 10% of the gap (32% at worst), and mostly too high, where guessing mid-gap is 26% off. Any that it didn't find in the gap (6) count as at its edge. That passed our mark. The tests of the method as it's run here weren't blind: the calculation, and our rules for which values count, were refined after results on those cases had been seen, though nothing was fitted to them."}, "values": {"host_band_gap_eV": 1.59, "stable_charges": [1, 0, -1, -2], "transition_levels": [{"charges": "+1/0", "above_valence_band_eV": 0.24, "below_conduction_band_eV": 1.35}, {"charges": "0/-1", "above_valence_band_eV": 0.42, "below_conduction_band_eV": 1.17}, {"charges": "-1/-2", "above_valence_band_eV": 1.25, "below_conduction_band_eV": 0.34}]}}, "DD-RSH-CAM": {"method": {"name": "DD-RSH-CAM supercell at one k-point, with the atoms relaxed from where r²SCAN+rVV10 left them after a search in PBEsol, and corrected for its size, with r²SCAN+rVV10's changes of energy in a larger supercell of 114 atoms at four k-points", "program": "Our DFT code, after the semilocal runs in VASP 6.6.1, with our own scripts for the search, the relaxations and the size correction", "known_error": "As it's run here, against 31 measured levels of 4d and 5d metals on a site (21 in Si or Ge), this method was 0.17 eV off on average, or 13% of the gap (32% at worst), and mostly too high, where guessing mid-gap is 25% off. Any that it didn't find in the gap (6) count as at its edge. That passed our mark. It gave no value for 2 more. The tests of the method as it's run here weren't blind: the calculation, and our rules for which values count, were refined after results on those cases had been seen, though nothing was fitted to them."}, "values": {"host_band_gap_eV": 1.62, "stable_charges": [1, 0, -1, -2], "transition_levels": [{"charges": "+1/0", "above_valence_band_eV": 0.35, "below_conduction_band_eV": 1.27}, {"charges": "0/-1", "above_valence_band_eV": 0.41, "below_conduction_band_eV": 1.21}, {"charges": "-1/-2", "above_valence_band_eV": 1.31, "below_conduction_band_eV": 0.31}]}}}, "agreement": "The functionals r²SCAN+rVV10, HSE06 and DD-RSH-CAM agree that this defect can turn positive (a donor level) or negative (an acceptor level), and that it is stable at a charge of +1, 0, −1 and −2. A level counts here however deep it is, and needn't dope the crystal. Of the levels that can be compared, (0/−1) differs most: r²SCAN+rVV10, HSE06 and DD-RSH-CAM put it 37%, 26% and 25% of the way up their gaps, and differ by 12% of the gap. These results aren't independent: the hybrids start from r²SCAN+rVV10's structures and spins, or from each other's, and try no other charge, and r²SCAN+rVV10 takes HSE06's band edges.", "formation_energy_from_the_elements_in_mid_gap": {"about": "The guest comes from its element at 0 K, and any atom that it replaces returns to its own, so no compound limits their chemical potentials. The Fermi level is in the middle of HSE06's gap, and each method has its own lowest charge there. The elements have r²SCAN's structures and magnetic orders in each method, but for weak moments and moves worth under 0.05 eV, and any change that r²SCAN found in a larger supercell is added in each. Unless it's noted otherwise, the r²SCAN and rev-vdW-DF2 values are VASP's, shifted by our DFT code's difference from it on single points in r²SCAN. The HSE06 value comes from the same code and supercells as its levels, with no dispersion forces. The rev-vdW-DF2 value comes from single points in VASP on r²SCAN's structures and spins, at each charge within 0.5 eV of the lowest in r²SCAN. HSE06's and rev-vdW-DF2's formation energies haven't been checked against measurements. HSE06's value rests on elemental W, and a hybrid is poorly suited to a metal with partly filled d bands.", "r²SCAN+rVV10": {"program": "VASP, shifted towards our DFT code", "charge": -1, "energy_eV": 6.82}, "HSE06": {"program": "our DFT code", "charge": -1, "energy_eV": 7.09, "by_charge_with_fermi_level_at_valence_band_top_eV": {"+1": 7.22, "0": 7.46, "−1": 7.88, "−2": 9.14}}, "rev-vdW-DF2": {"program": "VASP, shifted towards our DFT code", "charge": -1, "energy_eV": 6.49}, "agreement": {"on_the_sign": "they agree", "spread_eV": 0.6, "spread_as_percent_of_the_mean_size": 9}}, "explaining_quantities": {"about": "These are for the first supercell, and the charges that came out stable, except those whose energy is only an estimate. Each functional relaxes from the last one's structure, and stops once it's predicted to gain under 8 meV more (16 in r²SCAN, after its first step), so distances may be a few hundredths of an Å off its own minimum, or still the last one's. One k-point can split bonds that should be equal, by as much as 6% for a soft centre in a narrow gap, and so a splitting of that size doesn't show a real distortion. A guest's move off its site may be false too. Orbitals are Kohn–Sham ones at the supercell's one k-point, which misses the band edges, and count from that functional's own valence-band top with no correction for the cell's charge, so they aren't transition levels. The nearest atoms needn't all be bonded.", "host_band_edges_on_r²SCAN+rVV10's_structure_with_the_mean_potentials_aligned": {"r²SCAN+rVV10": {"valence_band_top_eV": 0.0, "conduction_band_bottom_eV": 1.15}, "HSE06": {"valence_band_top_eV": -0.25, "conduction_band_bottom_eV": 1.33}}, "host_static_permittivity_in_r²SCAN_principal_values": [5.4, 13.3, 13.3], "r²SCAN+rVV10": {"moments_and_shares": "within VASP's atomic spheres", "nearest_atoms_of_the_replaced_atom_Å": {"S": [2.4, 2.4, 2.41, 2.41, 2.41, 2.41]}, "by_charge": {"+1": {"no_atom_moved_in_this_functional": true, "nearest_atoms_Å": {"S": [2.34, 2.35, 2.35, 2.87, 2.95, 2.96]}, "guest_off_its_site_Å": 0.53, "largest_move_of_a_host_atom_Å": 0.3, "the_cell's_moment_μB": 0, "highest_filled_orbital": {"eV": -0.41, "percent_on_the_guest": 2}, "lowest_empty_orbital": {"eV": -0.01, "percent_on_the_guest": 12}}, "0": {"no_atom_moved_in_this_functional": true, "nearest_atoms_Å": {"S": [2.35, 2.35, 2.39, 2.39, 2.88, 2.89], "W": [2.82, 2.85]}, "guest_off_its_site_Å": 0.51, "largest_move_of_a_host_atom_Å": 0.19, "the_cell's_moment_μB": 1, "moment_on_the_guest_μB": 0.03, "highest_filled_orbital": {"eV": 0.06, "percent_on_the_guest": 6}, "lowest_empty_orbital": {"eV": 0.38, "percent_on_the_guest": 6}}, "-1": {"nearest_atoms_Å": {"S": [2.37, 2.39, 2.4, 2.63], "W": [2.87, 2.94]}, "guest_off_its_site_Å": 0.62, "largest_move_of_a_host_atom_Å": 0.58, "the_cell's_moment_μB": 0, "highest_filled_orbital": {"eV": 0.35, "percent_on_the_guest": 16}, "lowest_empty_orbital": {"eV": 0.94, "percent_on_the_guest": 8}}, "-2": {"is_settled": false, "nearest_atoms_Å": {"S": [2.34, 2.37, 2.47, 2.47, 2.66], "W": [2.79, 2.83]}, "guest_off_its_site_Å": 0.51, "largest_move_of_a_host_atom_Å": 0.28, "the_cell's_moment_μB": 1, "moment_on_the_guest_μB": 0.18, "highest_filled_orbital": {"eV": 0.98, "percent_on_the_guest": 19}, "lowest_empty_orbital": {"eV": 1.24, "percent_on_the_guest": 15}}}}, "HSE06": {"moments_and_shares": "Hirshfeld's and Voronoi's, in our DFT code", "nearest_atoms_of_the_replaced_atom_Å": {"S": [2.39, 2.39, 2.4, 2.4, 2.4, 2.4]}, "by_charge": {"+1": {"nearest_atoms_Å": {"S": [2.34, 2.34, 2.35, 2.87, 2.95, 2.96]}, "guest_off_its_site_Å": 0.55, "largest_move_of_a_host_atom_Å": 0.31, "the_cell's_moment_μB": 0, "highest_filled_orbital": {"eV": -0.45, "percent_on_the_guest": 1}, "lowest_empty_orbital": {"eV": 0.26, "percent_on_the_guest": 9}}, "0": {"nearest_atoms_Å": {"S": [2.34, 2.34, 2.38, 2.38, 2.88, 2.9], "W": [2.83, 2.86]}, "guest_off_its_site_Å": 0.51, "largest_move_of_a_host_atom_Å": 0.19, "the_cell's_moment_μB": 1, "moment_on_the_guest_μB": 0.04, "highest_filled_orbital": {"eV": -0.03, "percent_on_the_guest": 5}, "lowest_empty_orbital": {"eV": 0.77, "percent_on_the_guest": 6}}, "-1": {"nearest_atoms_Å": {"S": [2.37, 2.39, 2.39, 2.62], "W": [2.87, 2.94]}, "guest_off_its_site_Å": 0.62, "largest_move_of_a_host_atom_Å": 0.6, "the_cell's_moment_μB": 0, "highest_filled_orbital": {"eV": 0.26, "percent_on_the_guest": 8}, "lowest_empty_orbital": {"eV": 1.36, "percent_on_the_guest": 7}}, "-2": {"nearest_atoms_Å": {"S": [2.33, 2.36, 2.47, 2.47, 2.67], "W": [2.79, 2.83]}, "guest_off_its_site_Å": 0.51, "largest_move_of_a_host_atom_Å": 0.28, "the_cell's_moment_μB": 1, "moment_on_the_guest_μB": 0.21, "highest_filled_orbital": {"eV": 0.99, "percent_on_the_guest": 11}, "lowest_empty_orbital": {"eV": 1.74, "percent_on_the_guest": 10}}}}, "DD-RSH-CAM": {"moments_and_shares": "Hirshfeld's and Voronoi's, in our DFT code", "nearest_atoms_of_the_replaced_atom_Å": {"S": [2.39, 2.39, 2.4, 2.4, 2.4, 2.4]}, "by_charge": {"+1": {"nearest_atoms_Å": {"S": [2.34, 2.35, 2.36, 2.88, 2.95, 2.96]}, "guest_off_its_site_Å": 0.55, "largest_move_of_a_host_atom_Å": 0.31, "the_cell's_moment_μB": 0, "highest_filled_orbital": {"eV": -0.44, "percent_on_the_guest": 1}, "lowest_empty_orbital": {"eV": 0.34, "percent_on_the_guest": 8}}, "0": {"nearest_atoms_Å": {"S": [2.35, 2.35, 2.38, 2.39, 2.88, 2.9], "W": [2.84, 2.86]}, "guest_off_its_site_Å": 0.5, "largest_move_of_a_host_atom_Å": 0.19, "the_cell's_moment_μB": 1, "moment_on_the_guest_μB": 0.04, "highest_filled_orbital": {"eV": 0.01, "percent_on_the_guest": 4}, "lowest_empty_orbital": {"eV": 0.82, "percent_on_the_guest": 5}}, "-1": {"nearest_atoms_Å": {"S": [2.38, 2.4, 2.4, 2.63], "W": [2.88, 2.95]}, "guest_off_its_site_Å": 0.62, "largest_move_of_a_host_atom_Å": 0.61, "the_cell's_moment_μB": 0, "highest_filled_orbital": {"eV": 0.28, "percent_on_the_guest": 7}, "lowest_empty_orbital": {"eV": 1.39, "percent_on_the_guest": 6}}, "-2": {"nearest_atoms_Å": {"S": [2.36, 2.39, 2.5, 2.5, 2.71], "W": [2.81, 2.85]}, "guest_off_its_site_Å": 0.48, "largest_move_of_a_host_atom_Å": 0.29, "the_cell's_moment_μB": 1, "moment_on_the_guest_μB": 0.22, "highest_filled_orbital": {"eV": 0.97, "percent_on_the_guest": 5}, "lowest_empty_orbital": {"eV": 1.74, "percent_on_the_guest": 8}}}}}, "structure": {"host": {"relaxed_in": "r²SCAN+rVV10", "relaxed_by": "our DFT code", "cell": {"a": 3.17, "c": 12.494}, "sites": [["W", "2c", "1/3", "2/3", 0.25], ["S", "4f", "1/3", "2/3", 0.6249]], "starting_structure": "a measured one from the Crystallography Open Database"}, "defect_in_r²SCAN+rVV10": {"supercell_vectors_Å": [[9.511, 0.0, 0.0], [4.756, 8.237, 0.0], [0.0, 0.0, 12.494]], "the_16_nearest_atoms_from_the_guest_by_charge_Å": {"+1": [["S", -1.78, -1.03, 1.1], ["S", 1.8, -1.05, 1.08], ["S", -0.01, 2.1, 1.07], ["S", -1.64, -0.94, -2.15], ["S", 1.7, -1.0, -2.19], ["S", -0.02, 1.99, -2.19], ["W", -3.17, -0.02, -0.59], ["W", -1.61, -2.73, -0.6], ["W", 3.18, -0.02, -0.59], ["W", 1.56, 2.78, -0.6], ["W", 1.64, -2.74, -0.62], ["W", -1.56, 2.81, -0.62], ["S", 0.02, -3.64, 0.94], ["S", -3.15, 1.85, 0.95], ["S", 3.17, 1.84, 0.95], ["S", 0.07, 0.0, 4.16]], "0": [["S", -1.73, -0.39, 1.55], ["S", -1.73, -0.39, -1.54], ["S", 1.74, -0.46, 1.57], ["S", 1.75, -0.47, -1.57], ["W", -1.68, -2.27, 0.0], ["W", 1.68, -2.3, 0.0], ["S", -0.04, 2.42, -1.56], ["S", -0.04, 2.42, 1.58], ["W", 3.28, 0.5, 0.01], ["W", -3.32, 0.55, 0.01], ["S", -0.02, -3.12, -1.54], ["S", -0.02, -3.12, 1.55], ["W", 1.55, 3.28, 0.01], ["W", -1.64, 3.3, 0.01], ["S", 3.14, 2.35, -1.54], ["S", 3.14, 2.35, 1.55]], "-1": [["S", -0.05, 1.94, 1.35], ["S", 1.59, -1.42, 1.06], ["S", -1.65, -1.39, 1.04], ["S", -0.06, 1.62, -2.07], ["W", 1.49, 2.42, -0.44], ["W", -1.58, 2.44, -0.45], ["S", 1.59, -1.41, -2.1], ["S", -1.67, -1.38, -2.09], ["W", 3.11, -0.47, -0.52], ["W", -3.22, -0.47, -0.54], ["S", 3.11, 1.39, 1.05], ["W", 1.52, -3.23, -0.57], ["S", -3.19, 1.39, 1.03], ["W", -1.61, -3.21, -0.57], ["S", 3.06, 1.4, -2.02], ["S", -3.15, 1.4, -2.03]], "-2, not settled": [["S", -1.77, -0.44, 1.47], ["S", 1.7, -0.37, -1.62], ["S", -1.71, -0.38, -1.73], ["S", 1.87, -0.47, 1.55], ["S", 0.01, 2.31, 1.31], ["W", -1.65, -2.25, -0.13], ["W", 1.72, -2.25, -0.12], ["S", 0.01, 2.47, -1.8], ["W", -3.28, 0.56, -0.16], ["W", 3.32, 0.55, -0.12], ["S", 0.03, -3.1, 1.41], ["S", 0.03, -3.07, -1.68], ["W", 1.62, 3.28, -0.2], ["W", -1.58, 3.31, -0.21], ["S", -3.14, 2.4, 1.39], ["S", 3.19, 2.4, 1.4]]}}}, "notes": {"on all the methods": ["Charges from +1 to −3 were calculated, in a supercell of 54 atoms whose images lie 9.5 Å apart. There, at one mean-value k-point, away from Γ, VASP relaxed 89 defect structures with PBEsol, and then, with r²SCAN+rVV10, the best at each charge that the defect held. A relaxation stops, often at its first step in the second functional, once it is predicted to gain under 4 meV more in the first or 8 meV in the second (16 after its first step), and that gain is counted. One that runs out of steps may have up to 50 meV left. The size correction (after Kumagai and Oba) uses a static permittivity of 5.4 to 13.3 by axis. That correction takes the crystal as uniform, and served for the search's comparisons of sites, structures and spins in PBEsol and r²SCAN+rVV10, and for relaxation energies. For the formation energies and levels it was then replaced, in each functional and supercell, by a like correction for a Gaussian charge in a stack of dielectric slabs, one for each layer, with 0.8 Å of vacuum between them and the same overall permittivities. That includes a dipole across the nearest gap between layers, whose size was matched to the far atoms' potentials. None of the tests against measurements used the slabs. Of the structures in PBEsol, 52 began from random distortions, at charges of +1, 0, −1, −2 and −3. Where PBEsol left other forms near the best there, the lowest few were relaxed in r²SCAN+rVV10 too. That stage found no clearly lower state that is counted. Since the first supercell's size can decide between close structures, eleven more of them, at charges of +1, 0, −1 and −2, were relaxed in r²SCAN+rVV10 in a larger one too. So were three that came of relaxing a winner's structure at a nearby charge in the first supercell, at charges of +1, 0 and −3. For the charge +1 such a structure lies 0.11 eV (7% of HSE06's gap) below the earlier choice there, and 0.22 eV above it in the first supercell. It began from a structure that had won at −1, and takes the earlier one's place in both cells. For the charge −1 such a structure lies 0.14 eV (9% of HSE06's gap) below the earlier choice there, and 0.08 eV above it in the first supercell. It takes that one's place in both cells. For the charge −2 such a structure lies 0.12 eV (7% of HSE06's gap) below the earlier choice there, and 0.03 eV above it in the first supercell. It takes that one's place in both cells. A structure that was replaced didn't go on to the hybrids, in which it could be the lower.", "Only the nearest neighbours are listed, so longer bonds may be left out.", "Every value leaves out spin–orbit coupling, which in r²SCAN+rVV10 narrows the host's gap by 0.05 eV (4%). It is strong in the 5d shell of Au, so any level or spin that involves that shell is less sure.", "The host was relaxed with its symmetry kept. On a coarser k-mesh that both codes took, VASP's gap with the supercell's PAW files differs from our DFT code's in HSE06 by +0.033 eV (+2.1%), and in DD-RSH-CAM by +0.042 eV (+2.6%). The conduction-band bottom is set by our DFT code's gap, so depths below it from VASP's cells would change by as much against VASP's own.", "DD-RSH-CAM's share of exact exchange comes from the electronic permittivity in r²SCAN, and wasn't made self-consistent. Fitted to the screening in the random-phase approximation on r²SCAN's bands, its inverse range is 1.40 Å⁻¹.", "The search can still miss a lower structure. In 91 settled defects of a random sample, twelve further random starting structures at each charge that they held lowered the least energy at some Fermi level by over 0.1 eV in 11, in r²SCAN's first supercell. The median of those falls was 0.4 eV (17% of the gap), and the largest 1.9 eV. Counting unstable charges too, 27 of 424 states fell by over 0.1 eV. This record's values include no such further random structures.", "To scale any error here, 0.1 eV is 6.3% of this crystal's gap in HSE06. The tests and other runs of ours that the methods' notes cite mostly used earlier builds of the programs."], "on r²SCAN+rVV10": ["Aligned by the mean electrostatic potential, HSE06's valence-band top lies 0.25 eV below r²SCAN+rVV10's, and its conduction-band bottom 0.19 eV above r²SCAN+rVV10's, whose gap is 1.15 eV with the supercell's settings. Unless it is said below, a deep level stays put while those edges move, so its depth changes by that edge's shift.", "With r²SCAN+rVV10, VASP also relaxed the states that are stable or nearly so in a larger supercell, of 114 atoms whose images lie 13.8 Å apart, and corrected them likewise. That changed their energies by −0.09 eV at +1, +0.24 eV at 0, −0.03 eV at −1, −0.05 eV at −2 and −0.06 eV at −3. In that cell they and the perfect crystal were last relaxed with four k-points in place of one, which by itself changed their energies by up to 0.04 eV. The results include those changes, while the structures and the relaxation that follows a capture are the first cell's. Any other charge takes the change of the nearest one that was repeated, or of that one's earlier structure where the larger cell chose another. Counting from the valence-band top, and with the structures that the larger cell chose, the first cell alone gave (0/−1) at 0.86 eV; (−1/−2) at 1.32 eV. A still larger cell might move (+1/0) and (0/−1) by up to as much again, either way.", "At a charge of −1, it has 4 S at 2.37 to 2.63 Å and 1 W at 2.87 Å, where W had 6 S at 2.41 Å (of which 2 S are now 3.00 Å away), and lies 0.6 Å off the site. At a charge of −2, with one unpaired electron and 61% of the atoms' spin on one Au and two S, it has 5 S at 2.34 to 2.66 Å and 2 W at 2.79 to 2.83 Å, where W had 6 S at 2.41 Å (of which 1 S is now 3.05 Å away), and lies 0.5 Å off the site. At a charge of 0, with one unpaired electron and 53% of the atoms' spin on two W, it has 4 S at 2.35 to 2.39 Å and 2 W at 2.82 to 2.85 Å, where W had 6 S at 2.41 Å (of which 2 S are now 2.88 Å away), and lies 0.5 Å off the site. At a charge of +1, it has 3 S at 2.35 Å, where W had 6 S at 2.41 Å (of which 3 S are now 2.87 to 2.96 Å away), and lies 0.5 Å off the site.", "At a charge of 0 the defect can capture an electron from the conduction-band bottom, which frees 0.99 eV. The atoms then move, by 10.3 amu^½ Å in mass-weighted distance, and give 0.01 eV to phonons. They relax too little within the cell for the phonons' energy to be told from noise. Any error in HSE06's gap passes into these energies. This isn't the light of a transition within Au's own d or f shells, which wasn't calculated. In our tests of an earlier version of this method in GaN, emission peaks were 0.15 to 0.9 eV too low, or 4 to 26% of its gap. In r²SCAN+rVV10 a larger supercell with four k-points makes the relaxation energy 1700% higher. Neither cell's value is known to be right. This capture's own is the first cell's, so it and the distance, Huang–Rhys factor, barrier and emission that go with it can't be trusted. The zero-phonon line doesn't depend on it.", "Each layer's mean position in its plane was held, since in a supercell one defect can make whole layers slide, as it couldn't in a large crystal. Where Au has a partly filled d or f shell, its levels are less sure, since r²SCAN misplaces such a shell. The spin isn't settled, since in the first supercell, with three unpaired electrons the charge of −2 lies only about 0.07 eV higher than with one. That near the conduction-band bottom, and at so high a charge, (−1/−2) may not lie in the gap at all, given the error of the correction for the cell's size. No sure result came of the search for a distortion that traps a hole at a charge of −3, so a lower state at a charge of −2 may have been missed.", "These further numbers aren't settled. At a charge of −2 the search for a trapped hole found one that is bound by 0.32 eV, but its level reached the gap's other edge, where this method can't follow it. The distortion that traps the hole costs 1.02 eV, so that its light would peak at 0.24 eV.", "The chemical potentials rest on energies at 0 K in r²SCAN+rVV10, by our DFT code, of the elements, the host and any competing phases, each relaxed within its symmetry and searched for lower magnetic states in small cells. Those phases were picked from lists of known and predicted crystals by earlier calculations and learned potentials' estimates, so one may have been missed. Unmeasured cells that seem to be only the host with a little of the guest weren't counted.", "The potentials depend on a compound of which our lists have no measured structure. If it isn't really so stable, the defect would usually cost less."], "on HSE06": ["Our DFT code then relaxed the perfect cell and nine of the defect's structures in HSE06, on the same lattice but without dispersion forces. The perfect cell's atoms moved by up to 0.01 Å, which gained 0.04 eV, and the defect's structures were given the same moves beforehand. The valence-band top and the gap of 1.59 eV are HSE06's by our DFT code for the crystal's own cell, whose atoms were relaxed likewise, but on a k-mesh and with its symmetry kept. That widened the gap by 0.01 eV.", "At each structure's end our DFT code searched for a lower electronic state, with the net spin free. The atoms were held in that search, so it can miss a state that is lower only once they have moved. For the states that count it found none more than 0.03 eV lower.", "With r²SCAN+rVV10, VASP also relaxed the states that are stable or nearly so in a larger supercell, of 114 atoms whose images lie 13.8 Å apart, and corrected them likewise. That changed their energies by −0.09 eV at +1, +0.24 eV at 0, −0.03 eV at −1, −0.05 eV at −2 and −0.06 eV at −3. In that cell they and the perfect crystal were last relaxed with four k-points in place of one, which by itself changed their energies by up to 0.04 eV. HSE06 wasn't run in that cell, and its energies at those charges are given the same changes. A still larger cell might move a level by up to as much again, either way. Any other charge takes the change of the nearest one that was repeated, or of that one's earlier structure where the larger cell chose another.", "As the Fermi level rises through the gap, the defect's charge goes from +1 to 0, then −1, then −2. (+1/0) lies 0.24 eV above the valence-band top and 1.35 eV below the conduction-band bottom. (0/−1) lies 0.42 eV above the valence-band top and 1.17 eV below the conduction-band bottom. (−1/−2) lies 1.25 eV above the valence-band top and 0.34 eV below the conduction-band bottom.", "Counting from the valence-band top, the study from r²SCAN+rVV10's energies, in HSE06's gap of 1.58 eV on r²SCAN's structure, has (+1/0) at 0.32 eV; (0/−1) at 0.59 eV; (−1/−2) at 1.29 eV.", "At a charge of −1, it has 4 S at 2.37 to 2.62 Å and 1 W at 2.87 Å, where W had 6 S at 2.40 Å (of which 2 S are now 3.00 Å away), and lies 0.6 Å off the site. At a charge of 0, with one unpaired electron and 51% of the atoms' spin on two W, it has 4 S at 2.34 to 2.38 Å and 1 W at 2.83 Å, where W had 6 S at 2.40 Å (of which 2 S are now 2.89 Å away), and lies 0.5 Å off the site. At a charge of −2, with one unpaired electron and 65% of the atoms' spin on two S and one Au, it has 5 S at 2.33 to 2.67 Å and 2 W at 2.79 to 2.83 Å, where W had 6 S at 2.40 Å (of which 1 S is now 3.04 Å away), and lies 0.5 Å off the site. At a charge of +1, it has 3 S at 2.34 Å, where W had 6 S at 2.40 Å (of which 3 S are now 2.87 to 2.96 Å away), and lies 0.5 Å off the site.", "The defect's own relaxation in HSE06 gained 0.01 eV at +1, 0.01 eV at 0, 0.01 eV at −1, 0.02 eV at −2 and 0.01 eV at −3.", "At a charge of 0 the defect can capture an electron from the conduction-band bottom, which frees 1.17 eV. Its luminescence isn't settled, since in one parabola the forces would account for under half of the relaxation within the cell (as where a bond forms or breaks, or more rarely where one k-point sets the two states' unlike orientations apart in energy). The atoms then move, by 10.3 amu^½ Å in mass-weighted distance. Any error in HSE06's gap passes into these energies.", "Each layer's mean position in its plane was held, since in a supercell one defect can make whole layers slide, as it couldn't in a large crystal. Where Au has a partly filled d or f shell, its levels are less sure, since its starting structures and spins come from semilocal functionals, and a hybrid too can misplace such a shell. No sure result came of the search for a distortion that traps a hole at a charge of −3, so a lower state at a charge of −2 may have been missed.", "The charge 0 is stable by only 0.09 eV, which is within this method's error, so it may not be stable at all."], "on DD-RSH-CAM": ["Our DFT code then relaxed the perfect cell and nine of the defect's structures in DD-RSH-CAM, on the same lattice but without dispersion forces. The perfect cell's atoms moved by up to 0.01 Å, which gained 0.03 eV, and the defect's structures were given the same moves beforehand. The valence-band top and the gap of 1.62 eV are DD-RSH-CAM's by our DFT code for the crystal's own cell, whose atoms were relaxed likewise, but on a k-mesh and with its symmetry kept. That widened the gap by 0.01 eV. DD-RSH-CAM's share of exact exchange falls from 100% at short range to 9% at long range, which is the inverse of the crystal's electronic permittivity, and is half way between at 0.3 Å. Where a band edge is made of d levels whose shell isn't full, DD-RSH-CAM's gap can be far too wide: by 1 to 3 eV in the monoxides from MnO to NiO (Liu et al., 2020, J. Phys.: Condens. Matter 32, 015502). In our tests it is 0.7 eV too wide in TiO₂, whose shell is empty, and in LiCoO₂, whose cobalt has no moment, it is 6.5 eV where HSE06 gives 4.2.", "At each structure's end our DFT code searched for a lower electronic state, with the net spin free. The atoms were held in that search, so it can miss a state that is lower only once they have moved. For the states that count it found none more than 0.03 eV lower.", "With r²SCAN+rVV10, VASP also relaxed the states that are stable or nearly so in a larger supercell, of 114 atoms whose images lie 13.8 Å apart, and corrected them likewise. That changed their energies by −0.09 eV at +1, +0.24 eV at 0, −0.03 eV at −1, −0.05 eV at −2 and −0.06 eV at −3. In that cell they and the perfect crystal were last relaxed with four k-points in place of one, which by itself changed their energies by up to 0.04 eV. DD-RSH-CAM wasn't run in that cell, and its energies at those charges are given the same changes. A still larger cell might move a level by up to as much again, either way. Any other charge takes the change of the nearest one that was repeated, or of that one's earlier structure where the larger cell chose another.", "As the Fermi level rises through the gap, the defect's charge goes from +1 to 0, then −1, then −2. (+1/0) lies 0.35 eV above the valence-band top and 1.27 eV below the conduction-band bottom. (0/−1) lies 0.41 eV above the valence-band top and 1.21 eV below the conduction-band bottom. (−1/−2) lies 1.31 eV above the valence-band top and 0.31 eV below the conduction-band bottom.", "Counting from the valence-band top, the study from r²SCAN+rVV10's energies, in HSE06's gap of 1.6 eV, has (+1/0) at 0.32 eV; (0/−1) at 0.59 eV; (−1/−2) at 1.29 eV. That puts (+1/0) 1.26 eV, (0/−1) 0.99 eV and (−1/−2) 0.29 eV below HSE06's conduction-band bottom.", "At a charge of −1, it has 4 S at 2.38 to 2.63 Å and 1 W at 2.88 Å, where W had 6 S at 2.40 Å (of which 2 S are now 2.99 Å away), and lies 0.6 Å off the site. At a charge of 0, with one unpaired electron and 50% of the atoms' spin on two W, it has 4 S at 2.35 to 2.39 Å and 1 W at 2.84 Å, where W had 6 S at 2.40 Å (of which 2 S are now 2.89 Å away), and lies 0.5 Å off the site. At a charge of −2, with one unpaired electron and 65% of the atoms' spin on two S and one Au, it has 5 S at 2.36 to 2.71 Å and 2 W at 2.81 to 2.85 Å, where W had 6 S at 2.40 Å (of which 1 S is now 2.99 Å away), and lies 0.5 Å off the site. At a charge of +1, it has 3 S at 2.35 Å, where W had 6 S at 2.40 Å (of which 3 S are now 2.88 to 2.96 Å away), and lies 0.5 Å off the site.", "The defect's own relaxation in DD-RSH-CAM gained 0.02 eV at +1, 0.01 eV at 0, 0.01 eV at −1, 0.04 eV at −2 and 0.02 eV at −3.", "At a charge of 0 the defect can capture an electron from the conduction-band bottom, which frees 1.21 eV. Its luminescence isn't settled, since in one parabola the forces would account for under half of the relaxation within the cell (as where a bond forms or breaks, or more rarely where one k-point sets the two states' unlike orientations apart in energy). The atoms then move, by 10.3 amu^½ Å in mass-weighted distance. Any error in DD-RSH-CAM's gap passes into these energies.", "Each layer's mean position in its plane was held, since in a supercell one defect can make whole layers slide, as it couldn't in a large crystal. Where Au has a partly filled d or f shell, its levels are less sure, since its starting structures and spins come from semilocal functionals, and a hybrid too can misplace such a shell. No sure result came of the search for a distortion that traps a hole at a charge of −3, so a lower state at a charge of −2 may have been missed.", "The charge 0 is stable by only 0.03 eV, which is within this method's error, so it may not be stable at all."]}, "run_times": ["HSE06 single point, with a search for lower states, in our DFT code (54 atoms): 169 s on 8 vCPUs (AMD EPYC).", "HSE06 relaxation, with a search for lower states, in our DFT code, 7 runs (54 atoms): 97 to 3,504 s each on 8 vCPUs (AMD EPYC, Intel Xeon).", "HSE06 band edges of the host in our DFT code (6 atoms): 5 s on 16 vCPUs (AMD EPYC).", "HSE06 relaxation of the host's own cell in our DFT code (6 atoms): 15 s on 8 vCPUs (AMD EPYC).", "HSE06 band edges of the host in our DFT code (6 atoms): 19 s on 8 vCPUs (AMD EPYC).", "HSE06 relaxation, with a search for lower states, in our DFT code, 4 runs (54 atoms): 20 to 37 s each on one H200.", "DD-RSH-CAM single point, with a search for lower states, in our DFT code (54 atoms): 373 s on 8 vCPUs (AMD EPYC).", "DD-RSH-CAM relaxation, with a search for lower states, in our DFT code, 7 runs (54 atoms): 121 to 2,471 s each on 8 vCPUs (AMD EPYC, Intel Xeon).", "DD-RSH-CAM band edges of the host in our DFT code (6 atoms): 8 s on 16 vCPUs (AMD EPYC).", "DD-RSH-CAM relaxation of the host's own cell in our DFT code (6 atoms): 13 s on 8 vCPUs (AMD EPYC).", "DD-RSH-CAM band edges of the host in our DFT code (6 atoms): 12 s on 8 vCPUs (AMD EPYC).", "DD-RSH-CAM relaxation, with a search for lower states, in our DFT code, 4 runs (54 atoms): 29 to 52 s each on one H200.", "HSE06 single point, with a search for lower states, in our DFT code (54 atoms): 11 s on one H200.", "DD-RSH-CAM single point, with a search for lower states, in our DFT code (54 atoms): 15 s on one H200.", "HSE06 single point of a reference in our DFT code, 2 runs (1 atoms): 9 to 14 s each on 8 vCPUs (AMD EPYC).", "r²SCAN+rVV10 single point, with a search for lower states, in our DFT code, 5 runs (54 atoms): 77 to 331 s each on 8 vCPUs (AMD EPYC, Intel Xeon).", "r²SCAN+rVV10 single point of a reference in our DFT code, 2 runs (1 atoms): 5 to 7 s each on 8 vCPUs (AMD EPYC, Intel Xeon).", "G₀W₀ of the host in our DFT code (6 atoms): 23 s on 16 vCPUs (Intel Xeon).", "G₀W₀ of a doped supercell in our DFT code, 2 runs (54 atoms): 224 to 228 s each on 16 vCPUs (Intel Xeon)."]}